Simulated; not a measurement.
{"formula": "Li2CoGeS4", "space_group": "Pc", "property": "lattice thermal conductivity", "of": {"temperature_K": 300}, "method": {"name": "the phonons' Boltzmann equation with three-phonon, four-phonon and isotope scattering but none by spins, and wave-like tunnelling between branches, on forces from r²SCAN", "program": "The DFT code, phono3py 4.13 and FourPhonon 1.3, with our own scripts for the force constants", "known_error": "In our test of r²SCAN near 300 K on 44 crystals that are bonded in three dimensions, it lay typically 13% above single crystals' measured values and 50% above polycrystals', and one in ten was off by a factor of 2. None of those was a metal or a magnet, or held hydrogen."}, "notes": ["The crystal is taken as perfectly ordered, and any mixing of its elements on one kind of site, as in a solid solution, would usually lower the conductivity, and greatly if their masses differ widely.", "The conductivity is a mean over directions, for the perfect lattice as it is at 0 K, whether or not that survives to this temperature.", "The force constants were fitted to the forces in 70 randomly displaced supercells, with Born charges found by perturbation theory with PBEsol+U, on the crystal as relaxed in that, with a U of 3.32 eV on Co.", "The forces are those of the antiferromagnetic state that was calculated, at 0 K. Heat that the spins carry is left out, and so is their scattering of phonons. That scattering would lower the lattice's part, above all where the spins are disordered. In our test at 300 K, MnF₂, MnO and MnTe, and NiO and Fe₂O₃ with a U, came out at 0.7 to 1.4 times their measured conductivities, but Cr₂O₃ at 3.4 times.", "The strongest bonds set the cubic forces' share, which says little of a loosely held atom.", "The carriers' medians are weighted by the heat that each mode carries, and that of the free path needn't be the product of the other two. These medians follow whichever modes still carry the heat, so more scattering can raise them.", "Branches are counted from the lowest at each wavevector.", "The phonons' mesh has 405 wavevectors, and a listed mode's share of the heat is that of all its equivalent wavevectors together. The modes nearest Γ also stand for the longer waves that the mesh misses, so their shares, and those of the lowest frequencies, depend on the mesh.", "Tunnelling between branches is in the conductivity, and is left out of the shares of the heat and of the medians.", "The grains' walls are taken to scatter every phonon. The values by axis within one grain include tunnelling.", "An element's sites are numbered in the order in which the structure lists them.", "The heat capacity and the diffusivity too are the vibrations' alone.", "Wavevectors q are in the reciprocal axes of the conventional cell.", "The remaining notes are on the crystal's structure and ground state.", "r²SCAN can choose the wrong magnetic order, or give one to a crystal that really has none."], "caution": "The crystal's structure or ground state is in some doubt; see the notes after the results.", "values": {"conductivity_W_per_m_K": 9.7, "conductivity_by_axis_W_per_m_K": {"a": 11, "b": 9.6, "c": 9.7}, "principal_conductivities_W_per_m_K": [8.8, 9.6, 11], "isotopically_pure_conductivity_W_per_m_K": 9.9, "conductivity_in_100_nm_grains_W_per_m_K": 4.9, "conductivity_by_axis_within_one_100_nm_grain_W_per_m_K": {"a": 5.6, "b": 4.7, "c": 4.9}, "frequency_below_which_heat_is_carried_in_100_nm_grains_cm-1": {"50%": 65, "90%": 133}, "percent_of_heat_by_the_lowest_three_branches_in_100_nm_grains": 65, "lattice_thermal_diffusivity_mm2_per_s": 5.4, "isochoric_heat_capacity_MJ_per_m3_K": 1.82, "heat_carriers": {"median_free_path_nm": 100, "median_speed_km_per_s": 2.4, "median_lifetime_ps": 38, "percent_of_heat_capacity_that_carries_half_the_heat": 1.1}, "frequency_below_which_heat_is_carried_cm-1": {"50%": 48, "90%": 106}, "percent_of_heat_by_frequency_cm-1": {"0 to 20": 7, "20 to 40": 31, "40 to 60": 26, "60 to 80": 20, "80 to 100": 5, "100 to 120": 3, "120 to 140": 3, "over 140": 4}, "percent_of_heat_by_branch": {"1": 29, "2": 30, "3": 21, "4": 4, "5": 3, "6": 1, "7 to 48": 12}, "modes_that_carry_the_most_heat": [{"branch": 3, "at": "q = (0, 1/9, 0)", "equivalent_wavevectors": 2, "frequency_cm-1": 29, "speed_km_per_s": 5.1, "lifetime_ps": 75, "percent_of_heat": 1.9}, {"branch": 3, "at": "q = (1/9, 1/9, −1/5)", "equivalent_wavevectors": 4, "frequency_cm-1": 45, "speed_km_per_s": 4.7, "lifetime_ps": 41, "percent_of_heat": 1.9}, {"branch": 2, "at": "q = (0, 1/9, 0)", "equivalent_wavevectors": 2, "frequency_cm-1": 16, "speed_km_per_s": 2.8, "lifetime_ps": 230, "percent_of_heat": 1.8}, {"branch": 2, "at": "q = (1/9, 1/9, 0)", "equivalent_wavevectors": 4, "frequency_cm-1": 29, "speed_km_per_s": 3.1, "lifetime_ps": 90, "percent_of_heat": 1.8}, {"branch": 2, "at": "q = (1/9, 1/9, −1/5)", "equivalent_wavevectors": 4, "frequency_cm-1": 28, "speed_km_per_s": 3.1, "lifetime_ps": 93, "percent_of_heat": 1.8}, {"branch": 3, "at": "q = (1/9, 1/9, 0)", "equivalent_wavevectors": 4, "frequency_cm-1": 47, "speed_km_per_s": 4.6, "lifetime_ps": 39, "percent_of_heat": 1.8}, {"branch": 1, "at": "q = (0, 1/9, 0)", "equivalent_wavevectors": 2, "frequency_cm-1": 14, "speed_km_per_s": 2.4, "lifetime_ps": 310, "percent_of_heat": 1.8}, {"branch": 3, "at": "q = (1/9, 0, −1/5)", "equivalent_wavevectors": 2, "frequency_cm-1": 37, "speed_km_per_s": 5.1, "lifetime_ps": 50, "percent_of_heat": 1.6}], "heat_capacity_weighted_anharmonic_linewidth_percent_of_frequency": 1.1, "cubic_forces_at_classical_thermal_displacements_percent_of_harmonic": 20, "four_phonon_percent_of_heat_carrying_phonons_scattering": 10, "tunnelling_percent_of_conductivity": 1}, "structure": {"cell": {"a": 6.215, "b": 6.517, "c": 9.993, "beta": 128.37}, "sites": [["Li", "2a", 0, 0.1587, 0], ["Li", "2a", 0.2518, 0.331, 0.7559], ["Co", "2a", 0.7422, 0.3227, 0.2477], ["Ge", "2a", 0.494, 0.1767, 0.5021], ["S", "2a", 0.1271, 0.1913, 0.4937], ["S", "2a", 0.3919, 0.3198, 0.2673], ["S", "2a", 0.6178, 0.1478, 0.0121], ["S", "2a", 0.8394, 0.3428, 0.7341]], "relaxed_in": "r²SCAN", "starting_structure": "a calculated one from the Materials Cloud three-dimensional crystals database, as copied in the data set Massive Atomic Diversity"}, "ground_state": {"method": "r²SCAN", "program": "dft", "energy_above_hull_meV_per_atom": 0, "magnetic_order": "antiferromagnetic"}, "notes_on_the_results": {"notes": ["The direction of the lowest principal value lies 3° from the normal to a and b.", "The conductivity would be 11% higher without four-phonon scattering, and unchanged in the relaxation-time approximation.", "Our own correction for the longest sound waves, which phono3py's mesh samples poorly, gives 13% of the conductivity.", "By the fitted force constants, the lowest optical mode at Γ is 77 cm⁻¹, with 50% of its kinetic energy on S (22% on S2 and 20% on S4), 31% on Ge and 13% on Co; and the lowest mode of the waves that double the cell, at q = (0, 0, 1/2), is 56 cm⁻¹, with 43% of its kinetic energy on S (12% on S2 and 11% on S3), 28% on Ge and 25% on Co. A mode can be low because its atoms are heavy, so these shares needn't show which atom is held most loosely.", "A separate calculation of its harmonic spectrum, by frozen waves, found no imaginary mode at its own wavevectors.", "The remaining notes are on the crystal's structure and ground state.", "Without a U, the gap in r²SCAN of a compound with moments on an open d shell can be several times too narrow."]}, "run_times": {"this_property": ["Drawing of randomly displaced supercells: 4 s on 4 vCPUs (AMD EPYC).", "r²SCAN single point, 74 runs (spin-polarised): from 35 s (96 atoms, 4 k-points) to 6.9 min (160 atoms, 9 k-points) on 16 vCPUs, summing to 96 min.", "PBEsol+U single point, 2 runs (32 atoms, 18 k-points, spin-polarised): 28 to 44 s each on 4 vCPUs (Intel Xeon).", "PBEsol+U single point (32 atoms, 60 k-points, spin-polarised): 21 s on 16 vCPUs (AMD EPYC).", "PBEsol+U search for the lowest filling of the orbitals (32 atoms, 9 k-points, spin-polarised, light settings): 80 s on 4 vCPUs (Intel Xeon).", "PBEsol+U relaxation (32 atoms, 18 k-points, spin-polarised, 5 steps): 15 s on 16 vCPUs (AMD EPYC).", "PBEsol+U single point with band energies, 3 runs (32 atoms, 60 k-points, spin-polarised): from 33 s (bands at 20 k-points) to 61 s (bands at 66 k-points) on 16 vCPUs (AMD EPYC), summing to 2.4 min.", "PBEsol+U DFPT permittivity and Born charges with their ground state (32 atoms, 32 k-points, further k-points of its own for the field's response, spin-polarised): 96 s on 16 vCPUs (AMD EPYC).", "phono3py and FourPhonon, phonon Boltzmann transport with three-phonon scattering and randomly sampled four-phonon processes, after a fit of force constants to given forces (16 atoms, 405 three-phonon q-points): 8.8 min on 16 vCPUs (AMD EPYC).", "Together these used 29 vCPU-hours."]}}